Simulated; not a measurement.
{"material": "amorphous Hf₈₂Sc₁₂Si₆ oxynitride with 30% N", "family": "amorphous high-κ oxides", "design": {"base": "Hf", "second": "Si", "second_percent": 6, "third": "Sc", "third_percent": 12, "fourth": null, "fourth_percent": 0, "nitrogen": 30}, "nominal_atomic_percent": {"Hf": 30.52, "N": 18.83, "O": 43.95, "Sc": 4.47, "Si": 2.23}, "method": "One cell of this glass, which learned potentials quenched from the melt and DFT then relaxed. One cell's values scatter about the glass's. Springs kept the hot anions from pairing. So fast a quench leaves more disorder than a real glass has, and the composition may really crystallise or unmix. VASP then calculated the cells in r²SCAN+rVV10 at one k-point, without spin. A cell counts as relaxed if no force is over 0.15 eV/Å. A learned potential proposes how the ions follow a strain or a field, and directions in which it slides are pinned. That can leave one cell's modulus a fifth too high. The moduli are Voigt's averages, an upper bound. Neighbours are counted within 1.32 times the cation's usual distance to its three nearest anions, and their means are over the cations. The mean bond length averages each kind of bond's median. The formation energy is from the elements' crystals and molecules, whose runs had their own cutoff and k-meshes, with no correction. The electrons' responses are plain r²SCAN's. The spectrum is of independent electrons on a finer mesh, with the empty bands raised by HSE06's shift. Tauc's line is fitted where α is 30,000 to 200,000 per cm, and no gap is given where it ends well below the cells' lowest transitions. The index is at 633 nm, from ε∞ in a finite field, with that spectrum's dispersion.", "check_against_measurements": {"summary": "Against measurements on dense films and bulk glasses of oxides and oxynitrides, this method's mean error, and its root-mean-square error in a change, were: density 1% low and 5% (45 cases); Young's modulus 18% low and 21% (29 cases); index 1% high and 3% (34 cases); dielectric constant κ 3% low and 37% (76 cases); Tauc gap 13% low and 23% (31 cases, and 1 with no value). Over amorphous materials of all sorts, they were 1% high and 2% for 50 bond lengths, and 1% high and 13% for 53 coordination numbers. No formation energy or thermal conductivity was compared.", "properties": {"density": {"bar": "met", "least_change_taken_as_resolved": "12%"}, "Young's modulus": {"bar": "missed, with an error in a change of 21% (23% among films), against a bar of 11% and 64% for predicting no change", "least_change_taken_as_resolved": "26%"}, "refractive index": {"bar": "missed, with an error in a change of 4.1% among films, against a bar of 3.5% and 19% for predicting no change", "least_change_taken_as_resolved": "7%"}, "dielectric constant κ": {"bar": "missed, with an error in a change of 37% (45% among films), against a bar of 15% and 90% for predicting no change", "least_change_taken_as_resolved": "57%"}, "Tauc gap": {"bar": "missed, with an error in a change of 23%, against a bar of 9% and 39% for predicting no change", "least_change_taken_as_resolved": "26%"}, "mean bond length": {"bar": "missed, with an error in a change of 2.7% among films, against a bar of 2% and 22% for predicting no change", "least_change_taken_as_resolved": "4%"}, "mean coordination number": {"bar": "missed, with an error in a change of 13% (15% among films), against a bar of 10% and 69% for predicting no change", "least_change_taken_as_resolved": "17%"}}}, "atoms_in_the_cell": {"Hf": 30, "N": 18, "O": 43, "Sc": 4, "Si": 2}, "density_g_per_cm3": 8.877, "youngs_modulus_gpa": 136.836, "mean_coordination": 5.944, "mean_bond_length_angstrom": 2.124, "formation_energy_ev_per_atom": -3.023, "bulk_modulus_gpa": 128.607, "shear_modulus_gpa": 51.727, "failures": [], "structure_from_the_learned_potential": {"cubic_cell_side_angstrom": 10.693, "positions_angstrom": {"Hf": [[10.241, 9.212, 6.493], [3.071, 1.323, 3.51], [3.755, 1.438, 0.455], [3.158, 9.021, 5.899], [3.51, 9.163, 9.854], [2.342, 3.59, 8.292], [6.747, 3.664, 6.744], [5.107, 9.494, 2.562], [9.066, 2.759, 3.937], [8.133, 9.821, 3.214], [0.876, 0.852, 8.88], [8.274, 0.895, 7.03], [3.2, 4.052, 2.342], [8.331, 6.492, 7.982], [5.387, 3.817, 9.707], [6.752, 9.084, 6.048], [1.142, 1.233, 5.701], [2.752, 7.544, 2.529], [4.485, 1.035, 7.726], [10.518, 7.983, 2.21], [8.853, 6.43, 4.821], [6.272, 4.246, 1.933], [1.012, 4.714, 4.467], [5.104, 6.609, 4.53], [6.029, 7.311, 0.608], [8.652, 2.439, 10.007], [0.44, 3.379, 0.976], [1.047, 6.945, 7.947], [3.875, 3.829, 5.496], [10.127, 3.953, 7.203]], "N": [[2.24, 2.24, 1.584], [6.281, 10.642, 7.246], [6.879, 8.876, 1.741], [10.362, 0.571, 7.217], [2.714, 7.172, 9.311], [9.918, 7.142, 6.326], [4.817, 5.748, 10.175], [7.714, 2.238, 5.604], [4.549, 0.668, 2.195], [4.592, 3.451, 0.926], [9.468, 4.207, 0.119], [2.318, 1.671, 7.411], [2.223, 0.059, 10.331], [10.535, 2.937, 5.453], [2.276, 2.997, 4.527], [4.171, 8.345, 1.059], [3.954, 8.316, 3.971], [8.543, 9.967, 5.53]], "O": [[3.217, 5.436, 4.225], [0.358, 8.756, 8.327], [8.558, 2.95, 8.067], [1.221, 9.74, 5.621], [2.12, 4.609, 10.056], [6.991, 7.233, 4.901], [5.544, 8.189, 9.447], [4.966, 7.765, 6.405], [6.544, 5.351, 8.132], [8.143, 0.578, 9.211], [1.359, 4.778, 6.807], [1.237, 0.588, 3.598], [8.011, 6.681, 9.975], [9.086, 7.974, 3.561], [1.151, 4.483, 2.471], [10.461, 1.481, 10.61], [4.953, 0.154, 9.74], [5.645, 4.893, 5.46], [10.081, 6.718, 0.823], [7.264, 3.521, 3.391], [7.96, 1.103, 3.172], [0.43, 2.937, 8.728], [3.826, 2.508, 9.291], [10.132, 5.673, 8.474], [7.558, 5.763, 1.422], [1.539, 8.969, 1.846], [9.773, 9.909, 1.974], [4.664, 3.108, 3.557], [5.058, 2.316, 6.046], [10.195, 2.296, 2.331], [5.313, 5.966, 2.569], [7.712, 8.376, 7.765], [6.082, 2.526, 8.277], [8.396, 4.987, 6.41], [3.456, 0.331, 5.232], [2.236, 7.362, 6.459], [6.997, 3.232, 0.148], [9.686, 4.857, 3.914], [1.008, 6.904, 3.482], [6.21, 10.107, 4.253], [3.559, 9.78, 7.78], [3.957, 4.599, 7.522], [2.851, 5.913, 1.329]], "Sc": [[4.778, 6.592, 8.182], [6.248, 1.666, 4.188], [6.704, 9.881, 9.113], [0.707, 0.389, 1.628]], "Si": [[8.859, 5.753, 0.376], [3.118, 5.917, 10.401]]}}, "structure_relaxed_by_dft": {"cubic_cell_side_angstrom": 10.69, "positions_angstrom": {"Hf": [[10.249, 9.238, 6.47], [3.091, 1.342, 3.519], [3.783, 1.436, 0.447], [3.157, 9.022, 5.889], [3.506, 9.147, 9.862], [2.309, 3.558, 8.309], [6.736, 3.676, 6.749], [5.123, 9.506, 2.547], [9.078, 2.779, 3.929], [8.149, 9.813, 3.232], [0.844, 0.756, 8.877], [8.241, 0.911, 7.04], [3.22, 4.06, 2.329], [8.306, 6.488, 7.99], [5.37, 3.814, 9.663], [6.725, 9.078, 6.04], [1.157, 1.253, 5.689], [2.754, 7.545, 2.531], [4.465, 1.014, 7.708], [10.517, 7.992, 2.201], [8.861, 6.445, 4.837], [6.269, 4.219, 1.914], [1.021, 4.734, 4.443], [5.112, 6.61, 4.501], [6.036, 7.275, 0.621], [8.644, 2.429, 9.995], [0.458, 3.364, 0.952], [1.018, 6.966, 7.946], [3.88, 3.861, 5.518], [10.118, 3.952, 7.214]], "N": [[2.261, 2.22, 1.605], [6.254, 10.62, 7.252], [6.89, 8.84, 1.751], [10.335, 0.615, 7.156], [2.699, 7.148, 9.311], [9.908, 7.163, 6.374], [4.8, 5.741, 10.171], [7.715, 2.26, 5.603], [4.595, 0.71, 2.208], [4.586, 3.437, 0.899], [9.471, 4.197, 0.114], [2.297, 1.634, 7.429], [2.223, 0.062, 10.328], [10.556, 3.002, 5.43], [2.292, 3.002, 4.552], [4.178, 8.339, 1.067], [3.97, 8.329, 3.964], [8.52, 9.971, 5.535]], "O": [[3.223, 5.447, 4.211], [0.399, 8.847, 8.335], [8.531, 2.979, 8.071], [1.23, 9.751, 5.597], [2.118, 4.562, 10.097], [6.995, 7.235, 4.864], [5.524, 8.172, 9.448], [4.955, 7.745, 6.378], [6.525, 5.339, 8.142], [8.159, 0.564, 9.207], [1.357, 4.791, 6.857], [1.26, 0.586, 3.596], [7.986, 6.676, 9.98], [9.146, 8.01, 3.616], [1.164, 4.462, 2.463], [10.47, 1.468, 10.603], [4.946, 0.134, 9.737], [5.65, 4.905, 5.455], [10.063, 6.72, 0.821], [7.273, 3.5, 3.367], [7.988, 1.097, 3.202], [0.413, 2.916, 8.733], [3.825, 2.486, 9.267], [10.114, 5.68, 8.488], [7.551, 5.747, 1.426], [1.544, 8.967, 1.835], [9.768, 9.908, 1.975], [4.668, 3.128, 3.546], [5.051, 2.329, 6.042], [10.206, 2.289, 2.328], [5.308, 5.954, 2.541], [7.673, 8.369, 7.765], [6.094, 2.486, 8.262], [8.397, 5.004, 6.412], [3.459, 0.344, 5.267], [2.205, 7.374, 6.454], [6.997, 3.261, 0.118], [9.68, 4.889, 3.902], [1.001, 6.898, 3.478], [6.211, 10.105, 4.249], [3.555, 9.745, 7.782], [3.962, 4.574, 7.55], [2.851, 5.916, 1.333]], "Sc": [[4.762, 6.601, 8.185], [6.263, 1.659, 4.184], [6.697, 9.857, 9.123], [0.708, 0.396, 1.63]], "Si": [[8.85, 5.74, 0.375], [3.104, 5.896, 10.403]]}}, "run_times": ["melt and quench on the learned potential PET-MAD-S 1.6 (with VASP's single points, to correct its pressure), 6 runs (97 to 105 atoms): 5,692 to 9,178 s each on 4 vCPUs (AMD EPYC, Intel Xeon).", "r²SCAN+rVV10 relaxation in VASP, 6 runs (97 to 105 atoms): 462 to 2,259 s each on 16 vCPUs (AMD EPYC, Intel Xeon).", "r²SCAN response to a field in VASP, 4 runs (97 to 105 atoms): 1,316 to 2,577 s each on 16 vCPUs (AMD EPYC, Intel Xeon).", "r²SCAN+rVV10 force constants in VASP, 4 runs (97 to 105 atoms): 787 to 1,097 s each on 16 vCPUs (AMD EPYC, Intel Xeon).", "r²SCAN+rVV10 elastic constants in VASP, 6 runs (97 to 105 atoms): 1,179 to 1,694 s each on 16 vCPUs (AMD EPYC, Intel Xeon).", "HSE06 levels in VASP, 4 runs (97 to 105 atoms): 248 to 412 s each on 16 vCPUs (AMD EPYC).", "r²SCAN optical spectrum in VASP, 4 runs (97 to 105 atoms): 729 to 861 s each on 16 vCPUs (AMD EPYC, Intel Xeon)."]}